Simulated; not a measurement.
{"what": "Decomposition of Al(MeCp) in the gas", "formula": "AlC6H7", "abbreviations": {"MeCp": "methylcyclopentadienyl, C6H7"}, "about": "The first step by which one uncharged molecule falls into two, in the gas, which competes with atomic layer deposition. Routes of several steps, chains of radicals, reactions between molecules and those on surfaces weren't searched, and any of them can be far faster. The molecule is a precursor, a co-reactant or a possible by-product of a cycle that deposits a conductor, and may never have been made. Formulas show which atoms are joined, and no multiple bonds.", "method": {"program": "The DFT code, in Gaussian basis sets, with all electrons and scalar relativity (X2C), but for the values that are marked as in plane waves.", "search": "The learned potential OrbMol-v2 searched each species' shapes, conformers and spins. It also ranked the breaking of every bond outside a ring, and the usual eliminations, in which an atom or group moves through a ring of up to six to another that then leaves. It sought the saddles of up to six with low products. DFT followed the loss of each ligand from a metal, and what the potential found likeliest of the rest. Retro-ene steps, those that break two bonds of a ring, and most within one alkyl group weren't searched.", "structures": "The lowest few forms of each low spin, and the saddles, were relaxed in PBE0-D3(BJ), which also gave the harmonic vibrations. That used x2c-TZVPPall on C and H, and the energies' basis on other atoms.", "energies": "Single points on those structures, each with a search for lower electronic states, in x2c-TZVPPall (quadruple zeta from K on) with added diffuse functions, and with no counterpoise correction. Open shells are unrestricted, and so is a singlet where that lowers it. Each species has the spin that is lowest in ωB97M-V, which is the main method, and a saddle has the molecule's. ωB97M(2) is a double hybrid, which can fail badly for a partly filled d shell.", "CCSD(T)": "On restricted Hartree–Fock orbitals, in x2c-TZVPPall, plus MP2's change on going to x2c-QZVPPall with added diffuse functions. Hf to Hg instead have cc-pwCVTZ-PP and cc-pwCVQZ-PP, with core potentials. The valence is correlated, with any shells just under it. It isn't extrapolated to a complete basis.", "plane_waves": "Four functionals that are used on metals' surfaces are shown for comparison, and enter no rate. They are PAW single points on the same structures and spins, with 10 Å or more between periodic images, and cutoffs centred on 510 or 570 eV. RPBE has no dispersion, and optB88-vdW is close kin to rev-vdW-DF2, so their agreement shows little.", "thermal_terms": "An ideal gas of rigid rotors with unscaled harmonic vibrations, in one conformer. The entropy of modes under about 100 cm⁻¹ is damped by Grimme's formula. All the methods share these terms, and the spin–orbit shift.", "charges_and_bond_orders": "Intrinsic charges come from the DFT code's own form of intrinsic atomic orbitals, and bond orders are Wiberg–Mayer indices in similar orbitals.", "rates": "A channel with a saddle has transition-state theory's rate, with no tunnelling. One without is a rough ceiling, as no path was calculated: the equilibrium constant, times the rate at which its products would rejoin at every collision of hard spheres 5 Å across. That ceiling and kT/h cap every channel. A barrier to rejoining, a change of spin or the need to line up can make the real rate lower by powers of ten. Each is then slowed to 100 Pa of N2 by Lindemann and Hinshelwood's formula, with strong collisions and harmonic states. They're forward rates alone, and an error of 10 kJ/mol changes one 8-fold at 300 °C. The shared entropies' error can be tenfold too, and isn't in the spread."}, "check_against_measurements": "On 36 measured main-group bond enthalpies (nearly all to H, halogens or alkyls, and none of them to Ga or In), ωB97M-V is off by a mean of 10 kJ/mol (3.1%), and passes the marks that were set beforehand. Those had too few cases like this molecule's fastest channel to check it. Against 5 measured rates of silanes' and aluminium alkyls' eliminations at high pressure, the rates were off by a mean factor of 18.1 in ωB97M-V, 19.8 in PBE0-D3(BJ) and 86.0 in r²SCAN-D4. As free-energy barriers, in ωB97M-V, 8 differences between them of over 0.2 eV (0.68 on average) were 29% off, and 100% had the right sign. So ωB97M-V missed our pass mark (tenfold, with differences under 50% off and 85% right in sign). No transition metal's rate was checked, nor the slowing at low pressure.", "searched": {"starts_of_the_molecule": 28, "channels_ranked_by_the_learned_potential": 8, "saddles_sought": 0, "saddles_that_it_found": 0}, "channels": [{"reaction": "Al(MeCp) → Al + MeCp", "how": "a ligand leaves the metal", "products_less_the_molecule": {"enthalpy_at_298_K_kJ_per_mol": {"ωB97M-V": 392.5, "PBE0-D3(BJ)": 379.7, "r²SCAN-D4": 372.4, "ωB97M(2)": 395.0, "CCSD(T)": 379.5}, "agreement": "They agree on its sign, and span 23 kJ/mol, or 6% of ωB97M-V's.", "the_same_in_plane_waves": {"rev-vdW-DF2": 368.2, "r²SCAN+rVV10": 374.5, "optB88-vdW": 360.5, "RPBE": 339.7}, "spin–orbit_shift_within_those_kJ_per_mol (only degenerate radicals' and atoms' first-order lowering)": -0.9, "PBE0-D3(BJ)_entropy_at_298_K_and_1_bar_J_per_mol_K": 148}, "ceiling_on_the_forward_rate_at_300_°C": {"log10_per_s_in_100_Pa_of_N2": {"ωB97M-V": -18.2, "PBE0-D3(BJ)": -17.0, "r²SCAN-D4": -16.3, "ωB97M(2)": -18.4, "CCSD(T)": -17.0}, "in_ωB97M-V": {"at_high_pressure": {"log10_per_s": -18.2, "Arrhenius_energy_kJ_per_mol": 391, "log10_of_the_prefactor_per_s": 17.5}, "log10_of_the_share_of_10_Pa_of_this_reactant_that_this_step_alone_would_split_at_equilibrium": -12.0}}}], "these_channels_together": {"conditions": "10 Pa of the vapour in 100 Pa of N2. In ωB97M-V at 300 °C the fastest is Al(MeCp) → Al + MeCp, which has only a ceiling. It's for single molecules, with no oligomer counted.", "fastest_of_them_at_300_°C": "the same in every method", "log10_of_the_ceiling_on_the_forward_rate_per_s": {"100 °C": {"ωB97M-V": -37.3, "PBE0-D3(BJ)": -35.5, "r²SCAN-D4": -34.4, "ωB97M(2)": -37.6, "CCSD(T)": -35.4}, "200 °C": {"ωB97M-V": -25.7, "PBE0-D3(BJ)": -24.3, "r²SCAN-D4": -23.5, "ωB97M(2)": -26.0, "CCSD(T)": -24.3}, "300 °C": {"ωB97M-V": -18.2, "PBE0-D3(BJ)": -17.0, "r²SCAN-D4": -16.3, "ωB97M(2)": -18.4, "CCSD(T)": -17.0}, "400 °C": {"ωB97M-V": -12.9, "PBE0-D3(BJ)": -11.9, "r²SCAN-D4": -11.3, "ωB97M(2)": -13.1, "CCSD(T)": -11.9}}, "spread_across_methods_in_powers_of_ten": {"100 °C": 3.2, "200 °C": 2.5, "300 °C": 2.1, "400 °C": 1.8}, "°C_at_which_the_ceiling_on_the_forward_rate_reaches_0.01_per_s": {"ωB97M-V": 780, "PBE0-D3(BJ)": 745, "r²SCAN-D4": 725, "ωB97M(2)": 785, "CCSD(T)": 745}, "°C_at_which_Al(MeCp) → Al + MeCp_alone_would_split_1%_of_10_Pa_of_its_reactant_at_equilibrium": {"ωB97M-V": "over 800", "PBE0-D3(BJ)": "over 800", "r²SCAN-D4": "over 800", "ωB97M(2)": "over 800", "CCSD(T)": "over 800"}}, "species": [{"species": "Al(MeCp)", "spin_in_ωB97M-V": "singlet", "in_PBE0-D3(BJ)": {"ligands": [{"ligand": "MeCp", "count": 1, "distances_Å": {"Al–C": [2.328, 2.328, 2.331, 2.331, 2.351]}, "summed_bond_order": 1.25, "intrinsic_charge_e": -0.29}], "centre's_charge_e": {"intrinsic": 0.29, "Bader": 0.79}, "dipole_moment_D": 1.36, "highest_filled_level_eV": -5.9, "orbital_gap_eV": 5.59, "zero_point_energy_kJ_per_mol": 293.2, "entropy_at_298_K_J_per_mol_K": 337, "atoms_Å": "Al 0.000 0.000 0.000; C -1.649 -1.710 2.444; H -1.808 -2.567 1.789; H -0.728 -1.878 3.002; H -2.472 -1.689 3.164; C -1.595 -0.436 1.672; C -2.278 -0.154 0.466; H -2.901 -0.849 -0.077; C -2.004 1.182 0.093; H -2.368 1.681 -0.792; C -1.140 1.731 1.060; H -0.726 2.727 1.051; C -0.884 0.733 2.028; H -0.246 0.838 2.893"}}, {"species": "Al", "spin_in_ωB97M-V": "doublet"}, {"species": "MeCp", "spin_in_ωB97M-V": "doublet", "in_PBE0-D3(BJ)": {"bond_lengths_Å": {"C–H": [1.08, 1.09], "C–C": [1.35, 1.38, 1.41, 1.45, 1.46, 1.48]}, "atoms_Å": "C 0.000 0.000 0.000; H 0.446 0.921 -0.373; H -1.075 0.029 -0.204; H 0.399 -0.838 -0.580; C 0.255 -0.192 1.443; C 0.974 0.672 2.300; H 1.438 1.600 2.006; C 0.967 0.113 3.557; H 1.430 0.522 4.445; C 0.223 -1.146 3.503; H 0.053 -1.803 4.343; C -0.203 -1.323 2.229; H -0.781 -2.150 1.843"}}], "relaxed_again_in_plane_waves": {"method": "From the same search, relaxed in rev-vdW-DF2 with the spin held, and with vibrations by finite differences. Its entropy is harmonic, at 1 bar, with softer modes raised to 50 cm⁻¹.", "species": [{"species": "Al(MeCp)", "in_rev-vdW-DF2": {"spin": "singlet", "entropy_at_298_K_J_per_mol_K": 343, "wavenumbers_cm⁻¹_(imaginary_as_negative)": "101 164 242 301 320 363 567 574 626 771 781 825 844 865 925 965 1015 1026 1040 1062 1224 1233 1345 1368 1382 1399 1437 1453 1484 2940 2994 3021 3125 3128 3139 3151"}}]}, "run_times": ["search over shapes, conformers and spins, with the learned potential OrbMol-v2, 2 runs (13 to 14 atoms): 38 to 40 s each on 4 vCPUs (AMD EPYC).", "rev-vdW-DF2 relaxations and vibrations in plane waves, in the DFT code (14 atoms): 939 s on 8 vCPUs (AMD EPYC).", "single points in four functionals in plane waves, in the DFT code, 4 runs (1 to 14 atoms): 88 to 881 s each on 8 vCPUs (AMD EPYC).", "PBE0-D3(BJ) relaxations and vibrations, in the DFT code, 3 runs (1 to 14 atoms): 8 to 79 s each on 4 vCPUs (AMD EPYC).", "single points in four functionals, with PBE0's charges and bond orders, in the DFT code, 3 runs (1 to 14 atoms): 9 to 87 s each on 4 vCPUs (AMD EPYC).", "survey of the ways to fall apart, with the learned potential OrbMol-v2 (14 atoms): 53 s on 4 vCPUs (AMD EPYC).", "CCSD(T) in a triple-zeta basis, and MP2 in a quadruple-zeta one, in the DFT code, 2 runs (13 to 14 atoms): 42 to 173 s each on 16 vCPUs (AMD EPYC).", "CCSD(T) in a triple-zeta basis, and MP2 in a quadruple-zeta one, in the DFT code (1 atoms): 5 s on 4 vCPUs (AMD EPYC)."]}